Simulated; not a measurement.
{"material": "amorphous SiO₂/largely crystalline HfO₂ with an oxide layer of 75% Y and 25% Ge", "family": "dipole layers between amorphous silica and largely crystalline hafnia", "design": {"dopant": "Y", "codopant": "Ge", "share": 25}, "added_cations_1e14_per_cm2": {"Ge": 1.81, "Y": 5.44}, "method": "Learned potentials made this structure. NEP89 quenched the two films, and PET-MAD relaxed them, and then, with every mass set to 25 u, melted the middle of the stack at 5000 K, held it at 3200 K for 4.5 ps, cooled it to 1400 K in 9 ps and then to 100 K, and relaxed it. r²SCAN at 500 eV (PAW, Γ point, dipole correction) then relaxed it for up to 12 steps, towards 0.12 eV/Å. Atoms tagged 0 stayed where the potentials put them, and those tagged 2 moved as one body. The undoped stacks' and crystalline oxides' values were calculated beforehand in the DFT code, with the same PAW files. A threshold shift is the vacuum step of a blank, which is the same stack with a layer of HfO₂, less this stack's.", "check_against_measurements": "This method missed its check: for six elements, differences between mean shifts were 0.32 V off, where 0.25 was allowed and predicting no change gives 0.44. That supports a large change's direction, and not its size. The other quantities are unchecked. No measured shift was compared for Ge. Measured with Y alone, in other stacks: −0.14 V for 0.1 nm of its oxide, and −0.22 V for 0.7 nm (Zheng et al., IEEE Transactions on Electron Devices, 2022).", "limits": "There is no silicon channel, gate metal or fixed charge, and the layer was put at the interface by hand. The potentials have no explicit long-range electrostatics. PET-MAD's energies favour large dipoles more than r²SCAN's do, so it probably exaggerates differences between layers. The slab's free faces can set its gap. The melt's height is fixed by an assumed volume for each oxide, which the added thickness mostly repeats.", "note": "This is one small glass. Its step scatters from glass to glass by 0.6 to 1.2 V, depending on the layer, so only the mean of many is a prediction. A state's shares are as the DFT code divides it among the atoms, and another division would give other shares.", "zero_of_the_shifts": "The blank only adds HfO₂ to HfO₂, which should shift nothing, yet its vacuum step lies 0.26 ± 0.05 V from that of the stack with no layer, for an unknown cause. So the zero of these shifts is unsure by about that much, and those from the blank were mostly more negative than the measured ones.", "threshold_shift_of_all_cells_V": {"mean": -0.322, "standard_error": 0.075, "cells": 128, "mean_from_the_stack_with_no_layer": -0.057}, "r2SCAN": {"vacuum_step_hafnia_less_silica_eV": -1.582, "slab_gap_eV": 4.336, "highest_filled_state_shares": {"Si": 0.03, "O": 0.95, "Hf": 0.0, "Ge": 0.0, "Y": 0.01}, "lowest_empty_state_shares": {"Si": 0.0, "O": 0.44, "Hf": 0.55, "Ge": 0.0, "Y": 0.0}, "threshold_shift_V": 0.042, "largest_force_left_eV_per_angstrom": 0.349, "dopants": {"Ge": {"effective_coordination_number": 4.37, "oxygen_bond_angstrom": 1.807, "share_of_its_oxygens_on_Si": 0.33, "share_of_its_oxygens_on_Hf": 0.44}, "Y": {"effective_coordination_number": 5.3, "oxygen_bond_angstrom": 2.25, "share_of_its_oxygens_on_Si": 0.41, "share_of_its_oxygens_on_Hf": 0.63}}, "Si_O_Si_bridges": 40, "oxygens_on_one_Si": 16, "O_O_bonds": 0}, "structure_from_the_learned_potentials": {"cell_angstrom": [10.5, 10.5, 30.0], "elements": "Si O Si O O O O Si Si Si O Si Si O O O O O Si O O O Si Si O O Si O O Si Si O Si O O O O O Si O O Si O O O O O Si Si O O O O Si Si O O O O O O Si Si O O O O Si O Si O O O Hf Hf O Hf Hf O Hf Hf O O O O O O O O O Hf Hf Hf O O O O O O O Hf Hf Hf Hf O O O O Hf O O O Hf O O Hf O O O O O Hf O O O O O Hf O O O O Hf O Hf Hf Hf Hf O O O O O Hf O Ge Y Y O O O O Y Y Ge O O O Y O O O Y O O", "tags": "111110010000110110011101010101100001001110000101001011000001110010111011222111211211211111222111121211121212111112122212112122121112111112111221111111111111111111111", "positions_angstrom": [[7.532, 5.619, 10.08], [0.355, 0.08, 12.438], [1.564, 4.11, 10.861], [5.509, 10.138, 11.65], [7.49, 0.58, 10.323], [4.228, 0.771, 6.316], [3.615, 0.023, 8.67], [10.383, 6.667, 10.45], [8.544, 1.323, 6.431], [1.654, 8.799, 6.936], [7.317, 7.693, 6.413], [6.32, 3.353, 6.468], [6.393, 5.361, 12.99], [7.584, 4.003, 9.799], [10.498, 6.438, 8.857], [6.189, 6.811, 13.599], [5.144, 4.341, 13.226], [3.289, 8.769, 6.767], [4.272, 9.977, 7.285], [0.524, 5.48, 14.104], [3.075, 4.666, 10.937], [0.671, 6.636, 16.594], [1.027, 1.058, 6.147], [6.113, 3.296, 9.449], [3.034, 5.487, 8.332], [5.619, 2.234, 10.564], [7.544, 6.204, 7.055], [0.376, 8.165, 10.997], [8.376, 9.32, 8.296], [6.303, 0.976, 11.379], [1.18, 1.485, 12.825], [3.107, 3.1, 7.442], [0.102, 6.146, 7.277], [7.594, 2.522, 5.883], [7.888, 10.376, 6.016], [1.271, 2.818, 11.843], [9.104, 5.886, 6.748], [1.35, 9.315, 8.477], [3.005, 0.868, 14.972], [9.863, 10.416, 10.038], [0.615, 5.408, 11.188], [2.081, 4.222, 7.977], [1.308, 1.248, 7.752], [0.946, 4.78, 6.97], [2.177, 1.953, 5.369], [4.417, 0.224, 15.337], [8.712, 1.345, 8.076], [0.337, 6.763, 14.994], [7.343, 9.203, 7.016], [6.665, 4.953, 6.475], [1.778, 0.115, 15.813], [1.139, 9.95, 5.889], [6.873, 1.618, 12.815], [3.885, 5.527, 9.764], [8.544, 0.18, 9.2], [5.803, 9.532, 7.408], [6.145, 2.661, 7.946], [0.892, 7.412, 6.627], [7.179, 6.339, 8.634], [8.972, 1.95, 19.698], [1.334, 3.642, 9.32], [0.488, 9.819, 10.984], [2.012, 0.276, 8.864], [4.918, 3.121, 5.631], [5.139, 4.565, 9.404], [10.025, 1.533, 5.787], [1.795, 0.212, 10.468], [3.094, 7.536, 14.586], [6.526, 5.758, 11.376], [3.613, 2.255, 6.142], [4.24, 6.98, 10.28], [8.803, 6.42, 10.719], [1.978, 9.749, 22.782], [8.984, 8.077, 23.913], [0.244, 5.641, 22.304], [0.418, 6.369, 20.331], [8.987, 2.76, 21.696], [8.825, 2.919, 17.797], [8.993, 4.651, 22.81], [5.558, 2.925, 17.683], [5.398, 8.022, 20.171], [7.234, 6.832, 24.04], [3.717, 3.716, 21.274], [0.186, 1.142, 21.474], [5.482, 1.685, 23.487], [1.45, 7.944, 14.678], [7.081, 9.085, 20.485], [5.19, 7.137, 18.371], [3.24, 5.936, 14.673], [5.463, 1.858, 19.75], [3.725, 0.35, 23.32], [7.226, 0.349, 23.331], [5.481, 8.086, 23.906], [7.167, 1.565, 17.783], [1.895, 1.786, 19.643], [3.69, 9.135, 20.414], [1.978, 4.562, 18.519], [3.736, 9.272, 24.623], [3.678, 8.272, 13.338], [8.984, 1.681, 23.503], [0.131, 0.455, 19.503], [1.97, 8.037, 20.247], [3.738, 0.599, 19.461], [3.744, 5.644, 22.303], [3.691, 6.419, 20.404], [1.983, 1.685, 23.485], [7.211, 6.533, 20.379], [1.973, 7.178, 22.106], [3.989, 4.116, 14.844], [3.689, 1.176, 21.467], [7.844, 9.816, 15.594], [9.184, 7.143, 18.477], [1.982, 2.73, 21.671], [5.494, 4.658, 22.8], [7.241, 3.732, 21.279], [0.223, 0.347, 23.33], [5.474, 7.177, 22.1], [3.734, 6.83, 24.043], [5.354, 4.463, 19.006], [0.23, 9.267, 24.631], [1.873, 9.878, 18.597], [7.18, 0.49, 19.539], [7.223, 9.27, 24.631], [2.17, 7.262, 18.407], [1.993, 4.655, 22.801], [0.234, 6.826, 24.05], [7.256, 1.185, 21.495], [7.249, 5.642, 22.302], [8.893, 9.935, 19.078], [7.257, 4.043, 17.137], [9.143, 4.542, 18.925], [5.483, 9.75, 22.771], [3.778, 5.621, 18.493], [7.173, 7.572, 16.77], [0.222, 5.659, 18.39], [8.902, 8.102, 20.191], [5.487, 2.777, 21.686], [1.98, 8.081, 23.911], [3.837, 1.744, 17.772], [10.351, 3.908, 16.689], [0.248, 3.706, 21.29], [8.987, 7.174, 22.105], [8.978, 9.745, 22.785], [1.662, 8.689, 16.906], [5.609, 2.824, 15.354], [8.595, 8.31, 16.111], [1.827, 2.642, 17.446], [5.185, 8.027, 11.921], [7.603, 4.302, 13.613], [4.199, 4.452, 16.796], [2.796, 2.527, 15.329], [3.527, 8.18, 16.069], [5.584, 9.274, 16.471], [7.225, 5.874, 18.286], [6.93, 2.649, 14.223], [8.35, 2.233, 15.22], [10.371, 1.402, 17.547], [2.626, 0.983, 13.367], [9.824, 0.521, 15.519], [0.253, 9.066, 20.491], [10.161, 9.086, 16.621], [9.281, 7.25, 14.864], [9.76, 3.893, 14.538], [0.25, 2.01, 14.062], [5.439, 9.938, 18.641]]}, "structure_after_r2SCAN": {"cell_angstrom": [10.5, 10.5, 30.0], "elements": "Si O Si O O O O Si Si Si O Si Si O O O O O Si O O O Si Si O O Si O O Si Si O Si O O O O O Si O O Si O O O O O Si Si O O O O Si Si O O O O O O Si Si O O O O Si O Si O O O Hf Hf O Hf Hf O Hf Hf O O O O O O O O O Hf Hf Hf O O O O O O O Hf Hf Hf Hf O O O O Hf O O O Hf O O Hf O O O O O Hf O O O O O Hf O O O O Hf O Hf Hf Hf Hf O O O O O Hf O Ge Y Y O O O O Y Y Ge O O O Y O O O Y O O", "tags": "111110010000110110011101010101100001001110000101001011000001110010111011222111211211211111222111121211121212111112122212112122121112111112111221111111111111111111111", "positions_angstrom": [[7.538, 5.674, 10.077], [0.189, 0.17, 12.366], [1.523, 4.165, 10.788], [5.54, 10.279, 11.721], [7.538, 0.633, 10.365], [4.228, 0.771, 6.316], [3.615, 0.023, 8.67], [10.384, 6.718, 10.441], [8.544, 1.323, 6.431], [1.654, 8.799, 6.936], [7.317, 7.693, 6.413], [6.32, 3.353, 6.468], [6.182, 5.594, 12.855], [7.578, 4.047, 9.843], [10.498, 6.438, 8.857], [5.86, 7.015, 13.47], [4.94, 4.56, 12.998], [3.289, 8.769, 6.767], [4.272, 9.977, 7.285], [-0.195, 6.051, 13.734], [3.059, 4.638, 10.883], [0.229, 7.059, 16.215], [1.027, 1.058, 6.147], [6.12, 3.348, 9.433], [3.034, 5.487, 8.332], [5.624, 2.294, 10.543], [7.544, 6.204, 7.055], [0.363, 8.207, 10.993], [8.376, 9.32, 8.296], [6.336, 1.091, 11.392], [0.944, 1.605, 12.712], [3.107, 3.1, 7.442], [0.102, 6.146, 7.277], [7.594, 2.522, 5.883], [7.888, 10.376, 6.016], [1.085, 2.924, 11.747], [9.104, 5.886, 6.748], [1.35, 9.315, 8.477], [2.765, 1.21, 14.803], [9.9, 10.425, 9.954], [0.655, 5.485, 11.162], [2.081, 4.222, 7.977], [1.308, 1.248, 7.752], [0.946, 4.78, 6.97], [2.177, 1.953, 5.369], [4.139, 0.533, 15.205], [8.712, 1.345, 8.076], [-0.188, 7.323, 14.65], [7.343, 9.203, 7.016], [6.665, 4.953, 6.475], [1.507, 0.526, 15.63], [1.139, 9.95, 5.889], [6.874, 1.823, 12.815], [3.873, 5.54, 9.745], [8.544, 0.18, 9.2], [5.803, 9.532, 7.408], [6.145, 2.661, 7.946], [0.892, 7.412, 6.627], [7.179, 6.339, 8.634], [8.552, 2.495, 19.333], [1.284, 3.655, 9.276], [0.47, 9.852, 10.969], [2.012, 0.276, 8.864], [4.918, 3.121, 5.631], [5.149, 4.613, 9.383], [10.025, 1.533, 5.787], [1.793, 0.229, 10.47], [2.661, 7.801, 14.235], [6.478, 5.955, 11.283], [3.613, 2.255, 6.142], [4.147, 7.026, 10.203], [8.816, 6.435, 10.727], [1.509, 10.313, 22.416], [8.515, 8.641, 23.547], [-0.224, 6.205, 21.938], [-0.166, 6.966, 19.926], [8.525, 3.318, 21.326], [8.402, 3.39, 17.385], [8.525, 5.215, 22.444], [5.123, 3.372, 17.415], [4.976, 8.587, 19.825], [6.766, 7.396, 23.675], [3.247, 4.274, 20.924], [-0.274, 1.71, 21.118], [5.014, 2.249, 23.121], [1.068, 8.362, 14.335], [6.683, 9.605, 20.209], [4.723, 7.708, 18.013], [2.706, 6.177, 14.239], [5.017, 2.39, 19.417], [3.256, 0.914, 22.954], [6.758, 0.913, 22.965], [5.013, 8.65, 23.54], [6.728, 2.059, 17.499], [1.443, 2.321, 19.298], [3.267, 9.65, 20.174], [1.555, 5.066, 18.195], [3.268, 9.836, 24.257], [3.321, 8.496, 12.999], [8.516, 2.245, 23.137], [-0.294, 0.982, 19.16], [1.549, 8.597, 19.883], [3.275, 1.082, 19.145], [3.276, 6.208, 21.937], [3.23, 6.949, 20.03], [1.515, 2.249, 23.119], [6.796, 7.079, 20.002], [1.504, 7.742, 21.74], [3.665, 4.469, 14.528], [3.222, 1.737, 21.112], [7.475, 10.221, 15.889], [8.689, 7.781, 17.933], [1.512, 3.288, 21.308], [5.026, 5.222, 22.434], [6.78, 4.302, 20.91], [-0.245, 0.911, 22.964], [5.006, 7.742, 21.734], [3.266, 7.394, 23.678], [4.888, 4.998, 18.687], [-0.239, 9.831, 24.265], [1.566, 10.352, 18.35], [6.747, 1.006, 19.226], [6.755, 9.834, 24.265], [1.7, 7.728, 18.079], [1.525, 5.219, 22.435], [-0.234, 7.39, 23.684], [6.813, 1.759, 21.144], [6.781, 6.206, 21.936], [8.456, 10.456, 18.773], [6.787, 4.479, 16.815], [8.714, 5.1, 18.452], [5.015, 10.314, 22.405], [3.346, 6.147, 18.113], [6.712, 7.798, 16.358], [-0.154, 6.141, 17.992], [8.485, 8.628, 19.834], [5.021, 3.343, 21.324], [1.512, 8.645, 23.545], [3.402, 2.202, 17.455], [10.036, 4.357, 16.336], [-0.218, 4.286, 20.916], [8.519, 7.738, 21.739], [8.509, 10.309, 22.419], [1.36, 9.151, 16.578], [5.257, 3.128, 15.14], [8.272, 8.661, 16.268], [1.418, 3.127, 17.104], [4.986, 8.213, 11.784], [7.372, 4.574, 13.509], [3.783, 4.915, 16.458], [2.493, 2.892, 15.017], [3.146, 8.374, 15.724], [5.234, 9.492, 16.285], [6.733, 6.292, 17.941], [6.666, 2.969, 14.129], [8.094, 2.668, 15.166], [9.994, 1.866, 17.236], [2.419, 1.174, 13.208], [9.416, 0.805, 15.327], [-0.181, 9.608, 20.149], [9.934, 9.559, 16.528], [8.888, 8.09, 14.655], [9.568, 4.188, 14.185], [-0.051, 2.189, 13.867], [5.022, 10.404, 18.426]]}, "run_times": ["melt and quench of 2 cells with the learned potential PET-MAD, 64 runs (165 atoms): 2,286 to 6,324 s each on 4 vCPUs (AMD EPYC, Intel Xeon).", "r²SCAN relaxation, 128 runs (165 atoms): 93 to 1,275 s each on 16 vCPUs (AMD EPYC, Intel Xeon).", "HSE06 single point, 4 runs (165 atoms): 415 to 929 s each on 16 vCPUs (AMD EPYC, Intel Xeon)."]}